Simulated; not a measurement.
{"formula": "KSb", "space_group": "P2_1/c", "property": "infrared spectrum", "method": {"name": "r²SCAN+rVV10, from the harmonic vibrations at Γ and the Born charges, with the response to a field in r²SCAN", "program": "dft", "known_error": "In our tests of r²SCAN on 200 measured infrared and Raman lines of 41 crystals, half of the frequencies were within 1.6% and nine in ten within 7%, soft ones worst, but no intensity was compared with a measurement."}, "notes": ["By symmetry, the optical modes are 12Ag + 12Bg, seen in Raman spectra alone; and 11Au + 10Bu, seen in infrared spectra alone.", "Only a few kinds of bond are examined in naming a mode's motion, so it may also stretch others.", "The lines are at their harmonic, transverse frequencies. Stability away from Γ wasn't calculated. Intensities are areas, averaged over directions and for a mole of the formula as it's written. A relative one has the largest as 100, and is null where symmetry forbids the line. Brackets give the direction of the field that is absorbed. Only the main shares of the kinetic energy are given.", "The values leave out spin–orbit coupling.", "The remaining notes are on the crystal's structure and ground state.", "Without spin–orbit coupling, a narrow gap in r²SCAN+rVV10 of a compound of Sb, Te, Hg or Tl can be too wide as well as too narrow."], "caution": "Some of these results are doubtful; see the notes after them.", "structure": {"cell": {"a": 7.149, "b": 6.932, "c": 13.352, "beta": 115.02}, "sites": [["K", "4e", 0.2205, 0.0992, 0.3313], ["K", "4e", 0.2403, 0.6675, 0.5325], ["Sb", "4e", 0.3175, 0.1677, 0.6217], ["Sb", "4e", 0.3207, 0.5995, 0.2869]], "relaxed_in": "r²SCAN+rVV10", "starting_structure": "a measured one from the Crystallography Open Database"}, "values": {"infrared_active_lines": 21, "strongest_line_cm-1": 120, "its_intensity_km_per_mol": 26.7, "total_intensity_km_per_mol": 127, "highest_polar_longitudinal_frequency_cm-1": 162, "lines": [{"frequency_cm-1": 28, "symmetry": "Ag", "relative_intensity": null, "raman_active": true, "kinetic_energy": "Sb 88%"}, {"frequency_cm-1": 32, "symmetry": "Bg", "relative_intensity": null, "raman_active": true, "kinetic_energy": "Sb 86%"}, {"frequency_cm-1": 42, "symmetry": "Ag", "relative_intensity": null, "raman_active": true, "kinetic_energy": "Sb 75%, K 25%"}, {"frequency_cm-1": 45, "symmetry": "Au (∥ b)", "relative_intensity": 5, "raman_active": false, "kinetic_energy": "Sb 91%"}, {"frequency_cm-1": 57, "symmetry": "Bg", "relative_intensity": null, "raman_active": true, "kinetic_energy": "Sb 98%"}, {"frequency_cm-1": 62, "symmetry": "Au (∥ b)", "relative_intensity": 12, "raman_active": false, "kinetic_energy": "K 75%, Sb 25%"}, {"frequency_cm-1": 64, "symmetry": "Bu (⊥ b)", "relative_intensity": 10, "raman_active": false, "kinetic_energy": "Sb 53%, K 47%"}, {"frequency_cm-1": 65, "symmetry": "Ag", "relative_intensity": null, "raman_active": true, "kinetic_energy": "Sb 74%, K 26%"}, {"frequency_cm-1": 67, "symmetry": "Bg", "relative_intensity": null, "raman_active": true, "kinetic_energy": "Sb 78%, K 22%"}, {"frequency_cm-1": 68, "symmetry": "Ag", "relative_intensity": null, "raman_active": true, "kinetic_energy": "Sb 71%, K 29%"}, {"frequency_cm-1": 70, "symmetry": "Bu (⊥ b)", "relative_intensity": 23, "raman_active": false, "kinetic_energy": "Sb 54%, K 46%"}, {"frequency_cm-1": 74, "symmetry": "Au (∥ b)", "relative_intensity": 2, "raman_active": false, "kinetic_energy": "Sb 81%, K 19%"}, {"frequency_cm-1": 77, "symmetry": "Bg", "relative_intensity": null, "raman_active": true, "kinetic_energy": "Sb 71%, K 29%"}, {"frequency_cm-1": 82, "symmetry": "Bu (⊥ b)", "relative_intensity": 41, "raman_active": false, "kinetic_energy": "Sb 63%, K 37%"}, {"frequency_cm-1": 89, "symmetry": "Au (∥ b)", "relative_intensity": 4, "raman_active": false, "kinetic_energy": "Sb 75%, K 25%"}, {"frequency_cm-1": 91, "symmetry": "Bg", "relative_intensity": null, "raman_active": true, "kinetic_energy": "K 93%"}, {"frequency_cm-1": 91, "symmetry": "Ag", "relative_intensity": null, "raman_active": true, "kinetic_energy": "K 87%"}, {"frequency_cm-1": 92, "symmetry": "Bg", "relative_intensity": null, "raman_active": true, "kinetic_energy": "K 94%"}, {"frequency_cm-1": 97, "symmetry": "Au (∥ b)", "relative_intensity": 4, "raman_active": false, "kinetic_energy": "K 85%"}, {"frequency_cm-1": 97, "symmetry": "Ag", "relative_intensity": null, "raman_active": true, "kinetic_energy": "K 89%"}, {"frequency_cm-1": 99, "symmetry": "Bu (⊥ b)", "relative_intensity": 95, "raman_active": false, "kinetic_energy": "K 78%, Sb 22%"}, {"frequency_cm-1": 102, "symmetry": "Bu (⊥ b)", "relative_intensity": 5, "raman_active": false, "kinetic_energy": "K 87%"}, {"frequency_cm-1": 104, "symmetry": "Ag", "relative_intensity": null, "raman_active": true, "kinetic_energy": "K 77%, Sb 23%"}, {"frequency_cm-1": 105, "symmetry": "Bg", "relative_intensity": null, "raman_active": true, "kinetic_energy": "K 84%, Sb 16%"}, {"frequency_cm-1": 110, "symmetry": "Au (∥ b)", "relative_intensity": 0, "raman_active": false, "kinetic_energy": "K 91%"}, {"frequency_cm-1": 111, "symmetry": "Ag", "relative_intensity": null, "raman_active": true, "kinetic_energy": "K 64%, Sb 36%"}, {"frequency_cm-1": 113, "symmetry": "Bg", "relative_intensity": null, "raman_active": true, "kinetic_energy": "K 87%"}, {"frequency_cm-1": 114, "symmetry": "Au (∥ b)", "relative_intensity": 4, "raman_active": false, "kinetic_energy": "K 75%, Sb 25%"}, {"frequency_cm-1": 116, "symmetry": "Bu (⊥ b)", "relative_intensity": 51, "raman_active": false, "kinetic_energy": "K 90%"}, {"frequency_cm-1": 119, "symmetry": "Ag", "relative_intensity": null, "raman_active": true, "kinetic_energy": "K 77%, Sb 23%"}, {"frequency_cm-1": 120, "symmetry": "Au (∥ b)", "relative_intensity": 100, "raman_active": false, "kinetic_energy": "K 82%, Sb 18%"}, {"frequency_cm-1": 122, "symmetry": "Au (∥ b)", "relative_intensity": 29, "raman_active": false, "kinetic_energy": "K 89%"}, {"frequency_cm-1": 123, "symmetry": "Bu (⊥ b)", "relative_intensity": 26, "raman_active": false, "kinetic_energy": "K 75%, Sb 25%"}, {"frequency_cm-1": 124, "symmetry": "Bg", "relative_intensity": null, "raman_active": true, "kinetic_energy": "K 83%, Sb 17%"}, {"frequency_cm-1": 126, "symmetry": "Bu (⊥ b)", "relative_intensity": 42, "raman_active": false, "kinetic_energy": "K 69%, Sb 31%"}, {"frequency_cm-1": 128, "symmetry": "Bg", "relative_intensity": null, "raman_active": true, "kinetic_energy": "K 74%, Sb 26%"}, {"frequency_cm-1": 134, "symmetry": "Ag", "relative_intensity": null, "raman_active": true, "kinetic_energy": "K 80%, Sb 20%"}, {"frequency_cm-1": 145, "symmetry": "Au (∥ b)", "relative_intensity": 0, "raman_active": false, "kinetic_energy": "Sb 86%", "motion": "stretches Sb–Sb"}, {"frequency_cm-1": 148, "symmetry": "Ag", "relative_intensity": null, "raman_active": true, "kinetic_energy": "Sb 81%, K 19%", "motion": "stretches Sb–Sb"}, {"frequency_cm-1": 156, "symmetry": "Bg", "relative_intensity": null, "raman_active": true, "kinetic_energy": "Sb 89%", "motion": "stretches Sb–Sb"}, {"frequency_cm-1": 157, "symmetry": "Bu (⊥ b)", "relative_intensity": 16, "raman_active": false, "kinetic_energy": "Sb 88%", "motion": "stretches Sb–Sb"}, {"frequency_cm-1": 157, "symmetry": "Au (∥ b)", "relative_intensity": 0, "raman_active": false, "kinetic_energy": "Sb 89%", "motion": "stretches Sb–Sb"}, {"frequency_cm-1": 158, "symmetry": "Ag", "relative_intensity": null, "raman_active": true, "kinetic_energy": "Sb 86%", "motion": "stretches Sb–Sb"}, {"frequency_cm-1": 160, "symmetry": "Bg", "relative_intensity": null, "raman_active": true, "kinetic_energy": "Sb 92%", "motion": "stretches Sb–Sb"}, {"frequency_cm-1": 160, "symmetry": "Bu (⊥ b)", "relative_intensity": 7, "raman_active": false, "kinetic_energy": "Sb 90%", "motion": "stretches Sb–Sb"}]}, "ground_state": {"method": "r²SCAN+rVV10", "program": "dft", "energy_above_hull_meV_per_atom": 0, "magnetic_order": "none"}, "notes_on_the_results": {"notes": ["The second strongest line, at 99 cm⁻¹, is 95% as strong as the strongest, so a small error could make them change places.", "The Born charges, as means over directions and each element's atoms, are 1.10 for K and −1.10 for Sb. A line's dipole needn't follow from the mean Born charges, since their principal values run from −1.49 to −0.47 for Sb.", "The remaining notes are on the crystal's structure and ground state.", "Learned potentials relaxed some other structures of this formula and put them higher, and DFT didn't calculate them, so one may still be lower."]}, "run_times": {"this_property": ["r²SCAN+rVV10 finite-difference Γ-point phonons with their ground state (16 atoms, 48 k-points): 4.5 min on 16 vCPUs (AMD EPYC).", "r²SCAN DFPT permittivity and Born charges with their ground state (16 atoms, 48 k-points, further k-points of its own for the field's response): 3.3 min on 16 vCPUs (Intel Xeon).", "Together these used 2.1 vCPU-hours."]}}